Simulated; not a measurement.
{"formula": "K2OsO2Cl4", "space_group": "I4/mmm", "property": "refractive index and optical absorption", "method": {"name": "r²SCAN by independent particles, moved to HSE06's gap, without excitons, local fields, phonons or spin–orbit coupling", "program": "dft", "known_error": "In our tests on 54 crystals with direct gaps over 1.2 eV, it missed the refractive index measured below the gap by 3% on average, while Abbe numbers were about a quarter too high, and absorption near the edge was often only half the measured."}, "notes": ["If p, d or f levels of Os form a band edge, spin–orbit coupling mixes them, which can brighten a weak or forbidden transition, though not one that parity forbids, and can shrink the spread between polarisations.", "If this gap lies between the filled and the empty d levels of Os, excitations within that shell can absorb light far below it.", "The onsets share the error of HSE06's gap. In our tests on 13 compounds of Ru, Rh or Os without moments, to which it gave under 2.3 eV, HSE06's gap was always wider than the measured one, by 0.35 eV on average.", "Coordinates of k are in the reciprocal axes of the conventional cell.", "The remaining notes are on the crystal's structure and ground state.", "The gap in r²SCAN is typically 20 to 30% too narrow, by our tests."], "values": {"refractive_index_at_long_wavelengths": 1.87, "electronic_permittivity": 3.49, "refractive_index_at_589_nm": 1.93, "refractive_index_at_589_nm_by_polarisation": {"across c": 1.83, "along c": 2.11}, "birefringence_at_long_wavelengths": 0.227, "birefringence_at_589_nm": 0.273, "abbe_number": 20, "onset_of_direct_absorption_at_1_per_μm_eV": 4.63, "onset_above_band_gap_eV": 1.29, "onset_of_direct_absorption_at_10_per_μm_eV": 4.73, "direct_absorption_at_589_nm_per_μm": 0, "efficiency_of_an_ideal_solar_cell_0.5_μm_thick_by_direct_absorption_percent": 0.2}, "measured": ["Measured: refractive index 1.665 (tetragonal, single crystal, at 589.3 nm, along c).", "Measured: refractive index 1.757 (tetragonal, single crystal, at 589.3 nm, in the basal plane)."], "structure": {"cell": {"a": 7.043, "c": 8.599}, "sites": [["K", "4d", 0, 0.5, 0.25], ["Os", "2a", 0, 0, 0], ["O", "4e", 0, 0, 0.2016], ["Cl", "8h", 0.2411, 0.2411, 0]], "relaxed_in": "r²SCAN", "starting_structure": "a measured one from the Crystallography Open Database"}, "ground_state": {"method": "r²SCAN", "program": "dft", "energy_above_hull_meV_per_atom": 14, "magnetic_order": "none"}, "notes_on_the_results": {"notes": ["Every transition is moved up by 1.27 eV, which makes the least direct gap 3.34 eV, as in HSE06. That is also its band gap.", "The transition across r²SCAN's least direct gap, at the zone-boundary point k = (0.5, 0.5, 0), is forbidden or nearly so: its Kane energy 2|p|²/m is under 0.01 eV. The first transition at that point whose mean Kane energy is 1 eV or more lies 1.50 eV higher.", "Direct absorption that is under 1 per μm, but can still matter in a thick piece, begins at the least direct gap of 3.34 eV.", "Some polarisation reaches 1 per μm at 4.59 eV, and at 4.72 eV all of them do, a spread of 0.13 eV. By axis, it is first reached at 4.72 eV across c and 4.59 eV along c.", "Up to 10 eV, the mean ε₂, smoothed, has peaks of 7.1 at 4.9 eV, 6.4 at 5.5 eV and 4.1 at 7.6 eV.", "Spin–orbit coupling, which is left out, narrows the band gap by 0.10 eV, but hardly changes the least direct one."]}, "run_times": {"this_property": ["HSE06 single point with band energies (9 atoms, 75 k-points, bands at 4 k-points): 20 s on 16 vCPUs (AMD EPYC).", "r²SCAN single point with independent-particle optics, 2 runs (9 atoms, 72 k-points): 7 s (1 k-point for the optics, 21 empty bands) and 55 s (45 empty bands) on 4 vCPUs (AMD EPYC).", "Together these used 9.5 vCPU-minutes."]}}